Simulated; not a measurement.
{"formula": "SrCo3Ga2", "space_group": "P6/mmm", "property": "magnetic ground state among collinear orders", "method": {"name": "r²SCAN", "program": "dft", "known_error": "On metals of V to Ni other than oxides and halides in our tests, it told rightly whether a magnet has a net moment or is an antiferromagnet in 82 of 96, made strong magnets' net moments 14% too large on average, and gave moments to 13 of 22 that have no magnetic order. Its competing phases and elements may have used any of our builds. Put on one zero, their energies agreed within 0.13 meV per atom in nine of ten, but about one magnetic run in fifty ended in another state."}, "notes": ["The moments are spins alone, and a site's is that within a sphere whose radius is about 0.4 of its atom's shortest bond.", "Moments that are too large can reverse the polarisation's sign, as they do in iron.", "r²SCAN puts the magnetic metals Cr, Fe and Co too low in energy beside many of their compounds, so one that has been made can seem unstable, most of all where that element is among its competing phases.", "In our tests r²SCAN made most magnetic metals' net moments too large, a few by over half. A weak moment can be several times too large, and even a large one may not be real."], "caution": "Some of these results are doubtful; see the notes after them.", "values": {"magnetic_order": "ferromagnetic", "kind_of_order_is_decided_in_this_method": false, "net_moment_μB_per_formula_unit": 3.48, "magnetisation_T": 0.42, "site_moments_μB": {"Sr": -0.12, "Co": 1.45, "Ga": -0.05}, "spin_polarisation_at_fermi_level_percent": -35, "list_of_orders": [{"order": "parallel spins", "energy_meV_per_magnetic_atom": 0}, {"order": "spins opposed in none of the Co–Co pairs at 2.72 Å and half at 3.79 Å", "energy_meV_per_magnetic_atom": 14.1}, {"order": "spins opposed in 1/3 of the Co–Co pairs at 2.72 Å and none at 3.79 Å", "energy_meV_per_magnetic_atom": 28}, {"order": "spins opposed in 2/3 of the Co–Co pairs at 2.72 Å and all at 3.79 Å", "energy_meV_per_magnetic_atom": 35}]}, "structure": {"cell": {"a": 5.444, "c": 3.79}, "sites": [["Sr", "1a", 0, 0, 0], ["Co", "3g", 0.5, 0, 0.5], ["Ga", "2c", "1/3", "2/3", 0]], "relaxed_in": "r²SCAN", "starting_structure": "a calculated one from the Alexandria database"}, "ground_state": {"method": "r²SCAN", "program": "dft", "energy_above_hull_meV_per_atom": 235}, "notes_on_the_results": {"notes": ["By their coarse meshes of k-points, the list's energies can be several meV off.", "The polarisation is averaged over about 0.1 eV, and is negative since it favours the minority spin.", "The search of magnetic orders also led to another form, with space group P6/mmm and 16.03 Å³ per atom, which is 5 meV per atom lower, and which the energy above the hull doesn't count. That form is ferromagnetic, with moments of up to 1.70 μB within atomic spheres.", "The magnetic order is undecided, since the lowest states are too close to rank with confidence. One of them has opposed spins and no net moment, and the values are for another.", "This is the lowest state, but for one that is told of below, found from ten collinear starts. The list's distances and energies, per Co, are from rougher runs with fewer k-points, on the structure relaxed from parallel spins. With the two compared states relaxed and with the full k-points, the best other state (spins opposed in 2/3 of the pairs at 2.72 Å and all at 3.79 Å) lies 2.3 meV per Co higher. The list leaves out further states, from +41 up.", "The best other state, which lay at +35 meV per Co in the rougher runs, has relaxed into a structure that differs from the ground state's by a strain of up to 4.6% and shifts of up to 0.03 Å. A start with parallel spins that is relaxed from there ends in another form, 5 meV per atom below the one whose results are given here. So the difference between the orders holds a change of structure, and isn't only a coupling of the spins."]}}